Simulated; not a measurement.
{"material": "amorphous Hf₅₀Mg₂₈Zr₂₂ oxide", "nominal_atomic_percent": {"Hf": 18.38, "Mg": 10.29, "O": 63.24, "Zr": 8.09}, "how_its_cells_were_made": "The learned potential PET-MAD-S 1.6 cooled 6 melts of about 99 atoms (starting temperature 4100 to 4500 K) at 94 to 270 K/ps, with its pressure corrected to DFT's, to 45% of their starting temperature, and then to 300 K in a few ps. VASP, in r²SCAN+rVV10 without spin, then relaxed each glass's atoms and volume at 0 K. Springs kept the hot anions from pairing. So fast a quench leaves more disorder than a real glass has, and the composition may really crystallise or unmix.", "cell": "Number 2 of 6. One cell's values scatter about the glass's.", "atoms_in_the_cell": {"Hf": 18, "Mg": 10, "O": 62, "Zr": 8}, "structure": {"method": "A learned potential's quench, last relaxed in r²SCAN+rVV10 by our DFT code.", "cubic_cell_side_angstrom": 10.55, "positions_angstrom": {"Hf": [[6.48, 2.44, 2.15], [6.56, 1.26, 5.6], [2.98, 5.5, 1.17], [1.32, 0.87, 4.82], [6.14, 5.73, 2.29], [1.6, 2.63, 1.88], [8.01, 8.85, 7.97], [9.33, 2.77, 3.65], [1.16, 3.88, 9.27], [9.52, 1.18, 7.32], [9.73, 9.0, 5.25], [6.42, 8.42, 4.65], [4.4, 9.26, 8.91], [2.86, 6.41, 7.34], [0.66, 9.03, 8.58], [7.99, 3.93, 8.3], [3.92, 3.14, 4.26], [6.29, 1.29, 9.66]], "Mg": [[4.18, 0.04, 3.66], [8.08, 6.02, 5.47], [1.92, 0.97, 9.62], [3.6, 8.96, 5.92], [8.48, 7.99, 0.77], [4.36, 3.56, 9.78], [3.59, 1.48, 7.1], [5.3, 4.29, 6.93], [0.04, 6.73, 10.06], [7.79, 10.34, 2.58]], "O": [[1.56, 5.58, 10.35], [1.57, 4.81, 7.49], [4.46, 7.95, 4.53], [9.21, 8.16, 9.5], [4.25, 6.66, 2.4], [2.83, 1.67, 3.24], [3.92, 5.08, 5.47], [0.62, 9.64, 3.9], [7.78, 2.27, 6.93], [10.13, 3.13, 7.77], [10.53, 4.07, 2.34], [1.27, 5.29, 4.69], [10.17, 2.06, 5.45], [1.5, 0.71, 0.95], [2.75, 4.3, 2.81], [0.01, 0.51, 9.07], [9.87, 8.37, 7.18], [8.21, 9.2, 3.99], [2.53, 9.99, 8.57], [7.14, 5.07, 6.94], [5.34, 1.62, 3.7], [3.12, 9.42, 2.34], [2.25, 7.48, 5.72], [7.37, 5.23, 9.87], [6.87, 6.5, 3.93], [4.1, 7.63, 10.28], [4.99, 10.17, 0.08], [7.74, 1.55, 3.91], [4.21, 7.93, 7.44], [9.41, 9.81, 1.41], [8.31, 10.37, 6.36], [2.67, 3.51, 0.35], [4.97, 2.55, 6.02], [5.66, 10.08, 5.57], [5.96, 3.11, 8.63], [6.36, 8.24, 8.92], [0.15, 2.72, 0.14], [0.32, 1.62, 3.14], [5.92, 9.53, 2.85], [8.04, 0.21, 8.97], [8.16, 2.6, 9.9], [0.96, 8.57, 0.09], [7.54, 4.29, 2.04], [2.16, 2.7, 5.56], [7.21, 0.7, 0.95], [5.35, 4.02, 3.12], [1.5, 7.29, 8.43], [9.67, 7.1, 4.64], [7.46, 7.81, 6.28], [3.11, 0.2, 5.47], [5.14, 0.47, 8.13], [8.76, 2.31, 1.75], [6.56, 7.35, 1.03], [4.87, 5.13, 0.49], [9.34, 4.49, 4.76], [1.64, 6.83, 2.52], [9.5, 6.33, 1.34], [9.8, 4.92, 9.4], [5.33, 2.39, 0.56], [4.36, 5.32, 8.39], [0.47, 10.49, 6.48], [2.62, 2.46, 8.59]], "Zr": [[4.77, 8.67, 1.44], [1.14, 9.48, 1.81], [0.6, 3.93, 5.98], [10.49, 5.97, 3.25], [5.75, 6.37, 9.57], [9.25, 0.95, 0.18], [3.07, 6.45, 4.19], [9.08, 4.22, 0.66]]}}, "density": {"method": "The volume that VASP's r²SCAN+rVV10 gave after the learned potential's quench.", "known_error": "It was 4% from the measured density (root mean square) in 45 oxide glasses and dense films.", "g_per_cm3": 7.32}, "thermal_conductivity": {"method": "Calculated by the harmonic theory of Allen and Feldman, in r²SCAN+rVV10 without spin, by our plane-wave PAW DFT code. That relaxed the cell's atoms again at its volume, to 0.003 eV/Å, and found its force constants by perturbation theory, at 500 eV and Γ. They were interpolated to 4×4×4 wavevectors, with the long-ranged forces of the Born charges. A mode's diffusivity sums its couplings to the others by the heat flux, and we gave that sum's delta function a Gaussian's standard deviation of 1.2 meV, which is four spacings of the lower half of the modes. The modes have Bose–Einstein statistics, and the structure is frozen at every temperature. Anharmonicity, the long free paths of sound waves, any electrons' heat and a film's interfaces are left out.", "known_error": "It usually reads low, and it failed its check on films. For about 55 bulk oxide glasses at room temperature, it gave a median 0.8 of the measured value, and 0.65 to 1.1 for eight in ten. About a quarter of those were measured as diffusivities, which we multiplied by our own heat capacities. For 19 oxide and nitride films the median was 0.8 too, but that range was 0.5 to 1.6, and it predicted the changes between one laboratory's films no better than assuming none. In–Zn and In–Ga–Zn oxides read 0.45 to 0.75, and no oxide of Hf or Zr could be checked. Other temperatures are nearly unchecked, and the cold values can be much lower still, as Si₃N₄'s was at 100 K.", "at_300_k_w_per_m_k": 0.891, "along_x_y_and_z_at_300_k_w_per_m_k": [0.886, 0.87, 0.916], "by_temperature_w_per_m_k": {"100 K": 0.403, "150 K": 0.585, "200 K": 0.723, "250 K": 0.821, "300 K": 0.891, "400 K": 0.976, "500 K": 1.02, "600 K": 1.05}}, "dielectric_response": {"method": "Perturbation theory in r²SCAN+rVV10 by our DFT code, on a shifted 2×2×2 mesh, with the ions' part from the harmonic modes at Γ. One soft mode can dominate that part in a cell.", "known_error": "These weren't themselves checked against measurements. In 356 oxide cells both constants were a median 2% above those of a method in VASP, whose static constant erred by about 25% against measured oxides. That one was 1.6 to 1.8 times too high for five of nine films with much La or Zr, and only 0.4 to 0.6 of the four highest measured constants, those of Nb₂O₅, SrTa₂O₆, LaLuO₃ and a bismuth borate.", "electronic_dielectric_constant": 4.17, "static_dielectric_constant": 19.0, "mean_born_charges_e": {"Hf": 4.87, "Mg": 2.19, "O": -2.4, "Zr": 4.89}}, "notes_on_the_results": {"remarks": ["1 of the 6 melts showed Bragg peaks at first, and ended amorphous only when cooled again, faster."]}, "run_times": ["r²SCAN+rVV10 relaxation, perturbation theory with a field and Allen–Feldman sums in our DFT code (98 atoms): 641 s on 16 vCPUs (AMD EPYC)."]}